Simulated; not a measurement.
{"formula": "AgAuAl2O4", "space_group": "P-6m2", "property": "band gap", "method": {"name": "HSE06, without phonons or spin–orbit coupling, but for the values that name the coupling", "program": "dft", "known_error": "In our tests on 80 compounds of Cu or Ag, HSE06 missed the measured gap by 0.35 eV on average, and was usually too narrow."}, "notes": ["HSE06's band edges were sought on its k-mesh, at points where the ground state's bands lie at or near their edges, and where its own levels pointed to a narrower gap. So a place that symmetry doesn't fix is usually taken from those bands, and is only rough.", "The change that spin–orbit coupling makes to the gap is from HSE06 made self-consistent with it.", "Coordinates of k are in the reciprocal axes of the conventional cell."], "values": {"band_gap_eV": 1.49, "gap_type": "indirect", "valence_top_at": "L", "conduction_bottom_at": "Γ", "least_direct_gap_eV": 2.71, "least_direct_gap_at": "near k = (0.48, 0, 0)", "band_gap_with_spin_orbit_eV": 1.37, "least_direct_gap_with_spin_orbit_eV": 2.47}, "structure": {"cell": {"a": 2.89, "c": 12.245}, "sites": [["Ag", "1a", 0, 0, 0], ["Au", "1d", "1/3", "2/3", 0.5], ["Al", "2i", "2/3", "1/3", 0.2501], ["O", "2g", 0, 0, 0.1723], ["O", "2h", "1/3", "2/3", 0.3273]], "relaxed_in": "r²SCAN", "starting_structure": "a calculated one from the Open Quantum Materials Database"}, "ground_state": {"method": "r²SCAN", "program": "dft", "energy_above_hull_meV_per_atom": 11, "band_gap_eV": 0.74, "band_gap_with_spin_orbit_eV": 0.64, "magnetic_order": "none"}, "run_times": {"this_property": ["HSE06 single point with band energies, 2 runs (8 atoms): 8 s (72 k-points, bands at 1 k-point) and 26 s (243 k-points, bands at 5 k-points) on 16 vCPUs (AMD EPYC).", "HSE06+SOC single point with band energies (8 atoms, 72 k-points, bands at 1 k-point): 46 s on 16 vCPUs (AMD EPYC).", "Together these used 21 vCPU-minutes."]}}